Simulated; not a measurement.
{"material": "amorphous Ti₀.₆Ga₀.₄O₁.₃₁N₀.₃₃ on GaN", "family": "amorphous insulators on GaN and silicon carbide", "design": {"channel": "GaN", "host": "Ti", "guest": "Ga", "share": 0.4, "nitrogen": 0.2}, "what": "one periodic stack of amorphous Ti₀.₆Ga₀.₄O₁.₃₁N₀.₃₃ and GaN(0001), with two interfaces", "formula": "Ga138Ti27H18N136O66", "method": "Quenched from the melt with the learned potential PET-MAD, and partly relaxed in r²SCAN with the channel's inner planes held. The barriers use this stack's line-up, HSE06 edges for the channel, and dielectric-dependent PBE0 edges for the vibrating glass. The channel is two mirrored halves, whose backs are capped with hydrogen and face each other across a gap.", "check_against_measurements": {"summary": "Barriers for holes were compared with 18 photoemission values from three groups, mostly of simple oxides on GaN. A change of insulator within one group's values was 0.63 eV off, against 1.03 eV for predicting no change, but among the metal oxides alone it was hardly better than predicting no change. Barriers for electrons failed the same check (1.6 eV off, no better than no change), and oxynitrides, the interface's own dipole and the other properties are unchecked.", "properties": {"barrier for holes": {"bar": "missed, with an error in a change of 0.63 eV, where 0.5 was allowed and predicting no change gives 1.03", "least_change_taken_as_resolved": "0.65 eV"}}, "failed": {"barrier for electrons": "an error in a change of 1.63 eV, against a bar of 0.50 and 1.60 for predicting no change"}}, "known_limit": "Against 12 measured cases on GaN and SiC, ten of this method's conduction edges were within about 0.8 eV, as often high as low. MgO's was about 3 eV too low, and that of an oxide of Al and Ti 1.5 eV too high. So a change in the barrier for electrons between insulators was no better than predicting none.", "caveats": ["By our own rule, a cell is partly crystallised if its cations' strongest Bragg peak is over half a perfect crystal's. Glassy ones have 0.15 to 0.4 of it, and some lie between.", "The hybrid's gaps of these glasses can miss those of real films by about 2 eV either way. Silica's is 9.9 eV against a measured 8.9 (Afanas'ev and Stesmans, 2000), and MgO's barriers on GaN are 2.3 eV for holes and 0.1 for electrons, against a measured 1.2 and 2.8 (Supardan and colleagues, 2019)."], "against_photoemission": "This very pair wasn't compared. In the check's TiO₂ on GaN, the insulator's conduction edge over the channel's valence edge is 0.53 eV above one group's measured value, and the barrier for holes is 0.34 eV above one group's measured value. Nitrogen moves the valence edge, and this design may miss by another amount.", "quench_ps": 13.8, "partly_crystallised": false, "strongest_bragg_peak_of_the_cations": 0.155, "barriers_ev": {"electrons": 0.511, "holes": 0.38}, "r2scan_gap_at_one_k_point_ev": 1.909, "largest_force_left_ev_angstrom": 0.087, "structure_from_learned_potential": {"lattice_angstrom": [[9.567, 5.524, 0.0], [-9.567, 5.524, 0.0], [0.0, 0.0, 45.821]], "sites_fractional": [["Ga", 0.9938, 0.4961, 0.6103], ["Ga", 0.1603, 0.83, 0.61], ["Ga", 0.9983, 0.9976, 0.6114], ["Ga", 0.1601, 0.3333, 0.6167], ["Ga", 0.3298, 0.6626, 0.6116], ["Ga", 0.3273, 0.1642, 0.6116], ["Ga", 0.5002, 0.4958, 0.6091], ["Ga", 0.6647, 0.8273, 0.6133], ["Ga", 0.495, 0.9965, 0.6112], ["Ga", 0.6657, 0.3308, 0.6127], ["Ga", 0.8289, 0.6637, 0.6098], ["Ga", 0.8275, 0.1579, 0.6137], ["N", 0.1635, 0.663, 0.5978], ["N", 0.3286, 0.9975, 0.5976], ["N", 0.1627, 0.1689, 0.5993], ["N", 0.3291, 0.495, 0.5994], ["N", 0.4982, 0.8304, 0.5991], ["N", 0.4973, 0.326, 0.5976], ["N", 0.6644, 0.6659, 0.5965], ["N", 0.8301, 0.9946, 0.5985], ["N", 0.6639, 0.162, 0.5989], ["N", 0.8262, 0.4962, 0.5971], ["N", 0.996, 0.8309, 0.5968], ["N", 0.9932, 0.3269, 0.5991], ["Ga", 0.1664, 0.6662, 0.5552], ["Ga", 0.333, 0.0002, 0.5553], ["Ga", 0.1663, 0.1679, 0.5563], ["Ga", 0.3317, 0.4985, 0.5561], ["Ga", 0.5004, 0.833, 0.5559], ["Ga", 0.5001, 0.3318, 0.5554], ["Ga", 0.6668, 0.6675, 0.5548], ["Ga", 0.8327, 0.9993, 0.556], ["Ga", 0.6671, 0.1664, 0.556], ["Ga", 0.8319, 0.4992, 0.555], ["Ga", 0.9996, 0.8333, 0.5548], ["Ga", 0.9994, 0.3316, 0.5563], ["N", 0.0, 0.5, 0.5417], ["N", 0.1667, 0.8333, 0.5417], ["N", 0.0, 0.0, 0.5417], ["N", 0.1667, 0.3333, 0.5417], ["N", 0.3333, 0.6667, 0.5417], ["N", 0.3333, 0.1667, 0.5417], ["N", 0.5, 0.5, 0.5417], ["N", 0.6667, 0.8333, 0.5417], ["N", 0.5, 0.0, 0.5417], ["N", 0.6667, 0.3333, 0.5417], ["N", 0.8333, 0.6667, 0.5417], ["N", 0.8333, 0.1667, 0.5417], ["Ga", 0.0, 0.5, 0.499], ["Ga", 0.1667, 0.8333, 0.499], ["Ga", 0.0, 0.0, 0.499], ["Ga", 0.1667, 0.3333, 0.499], ["Ga", 0.3333, 0.6667, 0.499], ["Ga", 0.3333, 0.1667, 0.499], ["Ga", 0.5, 0.5, 0.499], ["Ga", 0.6667, 0.8333, 0.499], ["Ga", 0.5, 0.0, 0.499], ["Ga", 0.6667, 0.3333, 0.499], ["Ga", 0.8333, 0.6667, 0.499], ["Ga", 0.8333, 0.1667, 0.499], ["N", 0.1667, 0.6667, 0.485], ["N", 0.3333, 1.0, 0.485], ["N", 0.1667, 0.1667, 0.485], ["N", 0.3333, 0.5, 0.485], ["N", 0.5, 0.8333, 0.485], ["N", 0.5, 0.3333, 0.485], ["N", 0.6667, 0.6667, 0.485], ["N", 0.8333, 1.0, 0.485], ["N", 0.6667, 0.1667, 0.485], ["N", 0.8333, 0.5, 0.485], ["N", 0.0, 0.8333, 0.485], ["N", 1.0, 0.3333, 0.485], ["Ga", 0.1667, 0.6667, 0.4423], ["Ga", 0.3333, 1.0, 0.4423], ["Ga", 0.1667, 0.1667, 0.4423], ["Ga", 0.3333, 0.5, 0.4423], ["Ga", 0.5, 0.8333, 0.4423], ["Ga", 0.5, 0.3333, 0.4423], ["Ga", 0.6667, 0.6667, 0.4423], ["Ga", 0.8333, 1.0, 0.4423], ["Ga", 0.6667, 0.1667, 0.4423], ["Ga", 0.8333, 0.5, 0.4423], ["Ga", 0.0, 0.8333, 0.4423], ["Ga", 1.0, 0.3333, 0.4423], ["N", 0.0, 0.5, 0.4283], ["N", 0.1667, 0.8333, 0.4283], ["N", 0.0, 0.0, 0.4283], ["N", 0.1667, 0.3333, 0.4283], ["N", 0.3333, 0.6667, 0.4283], ["N", 0.3333, 0.1667, 0.4283], ["N", 0.5, 0.5, 0.4283], ["N", 0.6667, 0.8333, 0.4283], ["N", 0.5, 0.0, 0.4283], ["N", 0.6667, 0.3333, 0.4283], ["N", 0.8333, 0.6667, 0.4283], ["N", 0.8333, 0.1667, 0.4283], ["Ga", 0.0, 0.5, 0.3856], ["Ga", 0.1667, 0.8333, 0.3856], ["Ga", 0.0, 0.0, 0.3856], ["Ga", 0.1667, 0.3333, 0.3856], ["Ga", 0.3333, 0.6667, 0.3856], ["Ga", 0.3333, 0.1667, 0.3856], ["Ga", 0.5, 0.5, 0.3856], ["Ga", 0.6667, 0.8333, 0.3856], ["Ga", 0.5, 0.0, 0.3856], ["Ga", 0.6667, 0.3333, 0.3856], ["Ga", 0.8333, 0.6667, 0.3856], ["Ga", 0.8333, 0.1667, 0.3856], ["N", 0.1667, 0.6667, 0.3716], ["N", 0.3333, 1.0, 0.3716], ["N", 0.1667, 0.1667, 0.3716], ["N", 0.3333, 0.5, 0.3716], ["N", 0.5, 0.8333, 0.3716], ["N", 0.5, 0.3333, 0.3716], ["N", 0.6667, 0.6667, 0.3716], ["N", 0.8333, 1.0, 0.3716], ["N", 0.6667, 0.1667, 0.3716], ["N", 0.8333, 0.5, 0.3716], ["N", 0.0, 0.8333, 0.3716], ["N", 1.0, 0.3333, 0.3716], ["H", 0.3333, 1.0, 0.3494], ["H", 0.1667, 0.1667, 0.3494], ["H", 0.3333, 0.5, 0.3494], ["H", 0.5, 0.8333, 0.3494], ["H", 0.6667, 0.6667, 0.3494], ["H", 0.6667, 0.1667, 0.3494], ["H", 0.8333, 0.5, 0.3494], ["H", 0.0, 0.8333, 0.3494], ["H", 1.0, 0.3333, 0.3494], ["Ga", 0.9983, 0.4974, 0.0021], ["Ga", 0.1703, 0.8278, 0.998], ["Ga", 0.0035, 0.0063, 0.0016], ["Ga", 0.1665, 0.3372, 0.9983], ["Ga", 0.3238, 0.6701, 0.0039], ["Ga", 0.3337, 0.1677, 0.0006], ["Ga", 0.4974, 0.5013, 0.9997], ["Ga", 0.6769, 0.8333, 0.999], ["Ga", 0.4922, 0.9883, 0.9976], ["Ga", 0.6595, 0.3268, 0.0001], ["Ga", 0.8357, 0.6635, 0.9994], ["Ga", 0.828, 0.165, 0.0013], ["N", 0.1526, 0.6606, 0.0182], ["N", 0.3325, 0.9987, 0.0129], ["N", 0.1711, 0.174, 0.0144], ["N", 0.3318, 0.5042, 0.014], ["N", 0.5079, 0.8321, 0.0131], ["N", 0.4979, 0.3341, 0.0143], ["N", 0.6687, 0.6646, 0.013], ["N", 0.8344, 0.0018, 0.0145], ["N", 0.6583, 0.1592, 0.0135], ["N", 0.8272, 0.4933, 0.0134], ["N", 0.0004, 0.8341, 0.0131], ["N", 0.9965, 0.3288, 0.014], ["Ga", 0.1647, 0.6664, 0.0587], ["Ga", 0.3331, 0.9992, 0.056], ["Ga", 0.1678, 0.1683, 0.0568], ["Ga", 0.333, 0.5, 0.0566], ["Ga", 0.5024, 0.8344, 0.0562], ["Ga", 0.4998, 0.3334, 0.0567], ["Ga", 0.6671, 0.6665, 0.0562], ["Ga", 0.8334, 0.0001, 0.057], ["Ga", 0.6651, 0.1654, 0.0563], ["Ga", 0.8326, 0.4993, 0.0565], ["Ga", 0.0006, 0.833, 0.056], ["Ga", 0.0003, 0.3329, 0.0566], ["N", 0.0, 0.5, 0.0706], ["N", 0.1667, 0.8333, 0.0706], ["N", 0.0, 0.0, 0.0706], ["N", 0.1667, 0.3333, 0.0706], ["N", 0.3333, 0.6667, 0.0706], ["N", 0.3333, 0.1667, 0.0706], ["N", 0.5, 0.5, 0.0706], ["N", 0.6667, 0.8333, 0.0706], ["N", 0.5, 0.0, 0.0706], ["N", 0.6667, 0.3333, 0.0706], ["N", 0.8333, 0.6667, 0.0706], ["N", 0.8333, 0.1667, 0.0706], ["Ga", 0.0, 0.5, 0.1134], ["Ga", 0.1667, 0.8333, 0.1134], ["Ga", 0.0, 0.0, 0.1134], ["Ga", 0.1667, 0.3333, 0.1134], ["Ga", 0.3333, 0.6667, 0.1134], ["Ga", 0.3333, 0.1667, 0.1134], ["Ga", 0.5, 0.5, 0.1134], ["Ga", 0.6667, 0.8333, 0.1134], ["Ga", 0.5, 0.0, 0.1134], ["Ga", 0.6667, 0.3333, 0.1134], ["Ga", 0.8333, 0.6667, 0.1134], ["Ga", 0.8333, 0.1667, 0.1134], ["N", 0.1667, 0.6667, 0.1273], ["N", 0.3333, 1.0, 0.1273], ["N", 0.1667, 0.1667, 0.1273], ["N", 0.3333, 0.5, 0.1273], ["N", 0.5, 0.8333, 0.1273], ["N", 0.5, 0.3333, 0.1273], ["N", 0.6667, 0.6667, 0.1273], ["N", 0.8333, 1.0, 0.1273], ["N", 0.6667, 0.1667, 0.1273], ["N", 0.8333, 0.5, 0.1273], ["N", 0.0, 0.8333, 0.1273], ["N", 1.0, 0.3333, 0.1273], ["Ga", 0.1667, 0.6667, 0.17], ["Ga", 0.3333, 1.0, 0.17], ["Ga", 0.1667, 0.1667, 0.17], ["Ga", 0.3333, 0.5, 0.17], ["Ga", 0.5, 0.8333, 0.17], ["Ga", 0.5, 0.3333, 0.17], ["Ga", 0.6667, 0.6667, 0.17], ["Ga", 0.8333, 1.0, 0.17], ["Ga", 0.6667, 0.1667, 0.17], ["Ga", 0.8333, 0.5, 0.17], ["Ga", 0.0, 0.8333, 0.17], ["Ga", 1.0, 0.3333, 0.17], ["N", 0.0, 0.5, 0.184], ["N", 0.1667, 0.8333, 0.184], ["N", 0.0, 0.0, 0.184], ["N", 0.1667, 0.3333, 0.184], ["N", 0.3333, 0.6667, 0.184], ["N", 0.3333, 0.1667, 0.184], ["N", 0.5, 0.5, 0.184], ["N", 0.6667, 0.8333, 0.184], ["N", 0.5, 0.0, 0.184], ["N", 0.6667, 0.3333, 0.184], ["N", 0.8333, 0.6667, 0.184], ["N", 0.8333, 0.1667, 0.184], ["Ga", 0.0, 0.5, 0.2267], ["Ga", 0.1667, 0.8333, 0.2267], ["Ga", 0.0, 0.0, 0.2267], ["Ga", 0.1667, 0.3333, 0.2267], ["Ga", 0.3333, 0.6667, 0.2267], ["Ga", 0.3333, 0.1667, 0.2267], ["Ga", 0.5, 0.5, 0.2267], ["Ga", 0.6667, 0.8333, 0.2267], ["Ga", 0.5, 0.0, 0.2267], ["Ga", 0.6667, 0.3333, 0.2267], ["Ga", 0.8333, 0.6667, 0.2267], ["Ga", 0.8333, 0.1667, 0.2267], ["N", 0.1667, 0.6667, 0.2407], ["N", 0.3333, 1.0, 0.2407], ["N", 0.1667, 0.1667, 0.2407], ["N", 0.3333, 0.5, 0.2407], ["N", 0.5, 0.8333, 0.2407], ["N", 0.5, 0.3333, 0.2407], ["N", 0.6667, 0.6667, 0.2407], ["N", 0.8333, 1.0, 0.2407], ["N", 0.6667, 0.1667, 0.2407], ["N", 0.8333, 0.5, 0.2407], ["N", 0.0, 0.8333, 0.2407], ["N", 1.0, 0.3333, 0.2407], ["H", 0.3333, 1.0, 0.263], ["H", 0.1667, 0.1667, 0.263], ["H", 0.3333, 0.5, 0.263], ["H", 0.5, 0.8333, 0.263], ["H", 0.6667, 0.6667, 0.263], ["H", 0.6667, 0.1667, 0.263], ["H", 0.8333, 0.5, 0.263], ["H", 0.0, 0.8333, 0.263], ["H", 1.0, 0.3333, 0.263], ["O", 0.6751, 0.8132, 0.6535], ["O", 0.1541, 0.8307, 0.6506], ["N", 0.2509, 0.2039, 0.8067], ["O", 0.8925, 0.3504, 0.6974], ["N", 0.5537, 0.2807, 0.7787], ["Ga", 0.6117, 0.8208, 0.7744], ["O", 0.7031, 0.1685, 0.7453], ["O", 0.5506, 0.5058, 0.6471], ["O", 0.1947, 0.7397, 0.918], ["O", 0.4236, 0.6875, 0.9291], ["O", 0.8243, 0.1217, 0.6539], ["Ga", 0.1664, 0.6049, 0.8226], ["N", 0.2929, 0.817, 0.7058], ["O", 0.6197, 0.2876, 0.9601], ["Ga", 0.4525, 0.865, 0.7277], ["O", 0.9885, 0.5749, 0.8096], ["Ti", 0.9862, 0.8296, 0.671], ["Ga", 0.0328, 0.8716, 0.8854], ["Ti", 0.4904, 0.3448, 0.9388], ["O", 0.1214, 0.8664, 0.9581], ["Ga", 0.8676, 0.3198, 0.7375], ["O", 0.4203, 0.1475, 0.7029], ["O", 0.2172, 0.5204, 0.7946], ["O", 0.7642, 0.585, 0.7902], ["O", 0.8405, 0.4675, 0.7501], ["O", 0.1721, 0.4507, 0.9049], ["O", 0.2449, 0.524, 0.7158], ["O", 0.9923, 0.661, 0.6955], ["Ga", 0.6335, 0.6025, 0.8107], ["Ti", 0.5826, 0.1185, 0.775], ["O", 0.6134, 0.9307, 0.7038], ["O", 0.0171, 0.9823, 0.6517], ["Ti", 0.3292, 0.4732, 0.9336], ["Ti", 0.8036, 0.1036, 0.819], ["O", 0.9019, 0.24, 0.8533], ["O", 0.0302, 0.0708, 0.9624], ["Ti", 0.7623, 0.1142, 0.8853], ["N", 0.748, 0.4078, 0.8558], ["O", 0.8305, 0.8262, 0.6963], ["Ga", 0.236, 0.1242, 0.8687], ["O", 0.1136, 0.9416, 0.7043], ["O", 0.7058, 0.5099, 0.6937], ["O", 0.469, 0.9944, 0.6521], ["Ti", 0.1557, 0.0284, 0.9419], ["Ti", 0.0317, 0.3825, 0.9328], ["O", 0.756, 0.8557, 0.9598], ["O", 0.2968, 0.405, 0.7602], ["O", 0.66, 0.6721, 0.9082], ["O", 0.23, 0.2504, 0.709], ["Ti", 0.085, 0.037, 0.7974], ["Ti", 0.1054, 0.3457, 0.8689], ["Ti", 0.4328, 0.5498, 0.7328], ["Ga", 0.6446, 0.1531, 0.9408], ["Ga", 0.5866, 0.2724, 0.8777], ["O", 0.934, 0.4725, 0.9132], ["Ti", 0.4354, 0.2421, 0.8132], ["N", 0.7119, 0.959, 0.9101], ["O", 0.93, 0.0546, 0.8123], ["O", 0.0372, 0.3479, 0.75], ["Ga", 0.5714, 0.7726, 0.903], ["O", 0.7709, 0.8711, 0.7543], ["N", 0.136, 0.6732, 0.7565], ["Ga", 0.5066, 0.1696, 0.6676], ["O", 0.8074, 0.1595, 0.9599], ["O", 0.9315, 0.2071, 0.9115], ["O", 0.2867, 0.7639, 0.9747], ["Ga", 0.9774, 0.2506, 0.6773], ["O", 0.02, 0.5156, 0.9617], ["N", 0.423, 0.964, 0.7593], ["O", 0.3407, 0.1698, 0.6522], ["O", 0.3547, 0.3418, 0.9143], ["Ga", 0.9586, 0.6385, 0.774], ["Ti", 0.8835, 0.4041, 0.8336], ["Ti", 0.858, 0.0339, 0.9368], ["N", 0.4515, 0.7133, 0.7501], ["O", 0.3267, 0.1643, 0.9587], ["Ti", 0.5224, 0.831, 0.8342], ["O", 0.6749, 0.0044, 0.8502], ["Ti", 0.6672, 0.4469, 0.7609], ["O", 0.6267, 0.4066, 0.9075], ["O", 0.6707, 0.3114, 0.6536], ["O", 0.4726, 0.5779, 0.6925], ["Ti", 0.8066, 0.7483, 0.9312], ["O", 0.2094, 0.0176, 0.9039], ["N", 0.6348, 0.1577, 0.8995], ["O", 0.9555, 0.4954, 0.6488], ["O", 0.9628, 0.7767, 0.7485], ["O", 0.2399, 0.42, 0.8419], ["N", 0.0604, 0.07, 0.7588], ["Ti", 0.1233, 0.7735, 0.722], ["O", 0.8396, 0.6781, 0.6507], ["Ti", 0.8516, 0.4802, 0.6788], ["O", 0.8501, 0.6489, 0.9584], ["Ti", 0.9235, 0.9112, 0.7354], ["O", 0.0615, 0.4995, 0.8535], ["Ga", 0.8128, 0.5113, 0.8911], ["O", 0.9215, 0.0998, 0.704], ["N", 0.6036, 0.7483, 0.8124], ["Ti", 0.1949, 0.5448, 0.7544], ["Ti", 0.6522, 0.6197, 0.6747], ["O", 0.3226, 0.6742, 0.6525], ["N", 0.478, 0.4342, 0.8152], ["O", 0.1296, 0.203, 0.8754], ["O", 0.5792, 0.5336, 0.7451], ["Ga", 0.3105, 0.8281, 0.6664], ["Ga", 0.3591, 0.8088, 0.9389], ["O", 0.0987, 0.9579, 0.8511], ["Ti", 0.3083, 0.9035, 0.7924], ["N", 0.1709, 0.3828, 0.9579], ["Ga", 0.1353, 0.2473, 0.7428], ["O", 0.8021, 0.2615, 0.8047], ["O", 0.5009, 0.9845, 0.955], ["Ti", 0.7586, 0.9585, 0.683], ["O", 0.4841, 0.7449, 0.8677], ["N", 0.4811, 0.4812, 0.9587], ["O", 0.9489, 0.935, 0.9172], ["O", 0.1425, 0.9015, 0.7937], ["N", 0.1488, 0.3557, 0.6576], ["O", 0.3289, 0.7794, 0.8202], ["Ga", 0.2849, 0.5173, 0.6764], ["O", 0.4348, 0.0604, 0.8115], ["Ti", 0.3002, 0.3985, 0.8053], ["Ti", 0.0251, 0.6523, 0.934], ["Ti", 0.2564, 0.1253, 0.6907], ["O", 0.6387, 0.988, 0.7947], ["O", 0.4218, 0.2106, 0.8574], ["N", 0.9225, 0.699, 0.9028]]}, "structure_after_r2scan": {"lattice_angstrom": [[9.567, 5.524, 0.0], [-9.567, 5.524, 0.0], [0.0, 0.0, 45.821]], "sites_fractional": [["Ga", 0.9977, 0.5002, 0.6104], ["Ga", 0.1647, 0.8338, 0.6105], ["Ga", 0.002, 0.0014, 0.6114], ["Ga", 0.1647, 0.3384, 0.6167], ["Ga", 0.3337, 0.6663, 0.612], ["Ga", 0.3312, 0.1676, 0.6121], ["Ga", 0.5045, 0.4996, 0.6094], ["Ga", 0.6692, 0.8315, 0.6135], ["Ga", 0.4992, 0.0005, 0.6113], ["Ga", 0.6697, 0.3346, 0.6128], ["Ga", 0.8335, 0.668, 0.6103], ["Ga", 0.8318, 0.1619, 0.6137], ["N", 0.1674, 0.6667, 0.5979], ["N", 0.3325, 0.0012, 0.5977], ["N", 0.1669, 0.1727, 0.5995], ["N", 0.3339, 0.4994, 0.5994], ["N", 0.5022, 0.834, 0.5992], ["N", 0.5009, 0.3295, 0.5978], ["N", 0.6689, 0.6697, 0.5967], ["N", 0.8337, 0.9983, 0.5985], ["N", 0.6679, 0.1657, 0.5989], ["N", 0.83, 0.5001, 0.5972], ["N", 0.0003, 0.8345, 0.597], ["N", 0.997, 0.3308, 0.5991], ["Ga", 0.1668, 0.6667, 0.5554], ["Ga", 0.3333, 0.0006, 0.5554], ["Ga", 0.1669, 0.1684, 0.5564], ["Ga", 0.3322, 0.499, 0.5562], ["Ga", 0.5008, 0.8334, 0.5561], ["Ga", 0.5004, 0.3322, 0.5555], ["Ga", 0.6674, 0.668, 0.555], ["Ga", 0.833, 0.9996, 0.556], ["Ga", 0.6675, 0.1668, 0.5561], ["Ga", 0.8322, 0.4997, 0.5552], ["Ga", 0.9999, 0.8336, 0.555], ["Ga", 0.9997, 0.3321, 0.5564], ["N", 0.0, 0.5, 0.5417], ["N", 0.1667, 0.8333, 0.5417], ["N", 0.0, 0.0, 0.5417], ["N", 0.1667, 0.3333, 0.5417], ["N", 0.3333, 0.6667, 0.5417], ["N", 0.3333, 0.1667, 0.5417], ["N", 0.5, 0.5, 0.5417], ["N", 0.6667, 0.8333, 0.5417], ["N", 0.5, 0.0, 0.5417], ["N", 0.6667, 0.3333, 0.5417], ["N", 0.8333, 0.6667, 0.5417], ["N", 0.8333, 0.1667, 0.5417], ["Ga", 0.0, 0.5, 0.499], ["Ga", 0.1667, 0.8333, 0.499], ["Ga", 0.0, 0.0, 0.499], ["Ga", 0.1667, 0.3333, 0.499], ["Ga", 0.3333, 0.6667, 0.499], ["Ga", 0.3333, 0.1667, 0.499], ["Ga", 0.5, 0.5, 0.499], ["Ga", 0.6667, 0.8333, 0.499], ["Ga", 0.5, 0.0, 0.499], ["Ga", 0.6667, 0.3333, 0.499], ["Ga", 0.8333, 0.6667, 0.499], ["Ga", 0.8333, 0.1667, 0.499], ["N", 0.1667, 0.6667, 0.485], ["N", 0.3333, 1.0, 0.485], ["N", 0.1667, 0.1667, 0.485], ["N", 0.3333, 0.5, 0.485], ["N", 0.5, 0.8333, 0.485], ["N", 0.5, 0.3333, 0.485], ["N", 0.6667, 0.6667, 0.485], ["N", 0.8333, 1.0, 0.485], ["N", 0.6667, 0.1667, 0.485], ["N", 0.8333, 0.5, 0.485], ["N", 0.0, 0.8333, 0.485], ["N", 1.0, 0.3333, 0.485], ["Ga", 0.1667, 0.6667, 0.4423], ["Ga", 0.3333, 1.0, 0.4423], ["Ga", 0.1667, 0.1667, 0.4423], ["Ga", 0.3333, 0.5, 0.4423], ["Ga", 0.5, 0.8333, 0.4423], ["Ga", 0.5, 0.3333, 0.4423], ["Ga", 0.6667, 0.6667, 0.4423], ["Ga", 0.8333, 1.0, 0.4423], ["Ga", 0.6667, 0.1667, 0.4423], ["Ga", 0.8333, 0.5, 0.4423], ["Ga", 0.0, 0.8333, 0.4423], ["Ga", 1.0, 0.3333, 0.4423], ["N", 0.0, 0.5, 0.4283], ["N", 0.1667, 0.8333, 0.4283], ["N", 0.0, 0.0, 0.4283], ["N", 0.1667, 0.3333, 0.4283], ["N", 0.3333, 0.6667, 0.4283], ["N", 0.3333, 0.1667, 0.4283], ["N", 0.5, 0.5, 0.4283], ["N", 0.6667, 0.8333, 0.4283], ["N", 0.5, 0.0, 0.4283], ["N", 0.6667, 0.3333, 0.4283], ["N", 0.8333, 0.6667, 0.4283], ["N", 0.8333, 0.1667, 0.4283], ["Ga", 0.0, 0.5, 0.3856], ["Ga", 0.1667, 0.8333, 0.3856], ["Ga", 0.0, 0.0, 0.3856], ["Ga", 0.1667, 0.3333, 0.3856], ["Ga", 0.3333, 0.6667, 0.3856], ["Ga", 0.3333, 0.1667, 0.3856], ["Ga", 0.5, 0.5, 0.3856], ["Ga", 0.6667, 0.8333, 0.3856], ["Ga", 0.5, 0.0, 0.3856], ["Ga", 0.6667, 0.3333, 0.3856], ["Ga", 0.8333, 0.6667, 0.3856], ["Ga", 0.8333, 0.1667, 0.3856], ["N", 0.1667, 0.6667, 0.3716], ["N", 0.3333, 1.0, 0.3716], ["N", 0.1667, 0.1667, 0.3716], ["N", 0.3333, 0.5, 0.3716], ["N", 0.5, 0.8333, 0.3716], ["N", 0.5, 0.3333, 0.3716], ["N", 0.6667, 0.6667, 0.3716], ["N", 0.8333, 1.0, 0.3716], ["N", 0.6667, 0.1667, 0.3716], ["N", 0.8333, 0.5, 0.3716], ["N", 0.0, 0.8333, 0.3716], ["N", 1.0, 0.3333, 0.3716], ["H", 0.3333, 1.0, 0.3494], ["H", 0.1667, 0.1667, 0.3494], ["H", 0.3333, 0.5, 0.3494], ["H", 0.5, 0.8333, 0.3494], ["H", 0.6667, 0.6667, 0.3494], ["H", 0.6667, 0.1667, 0.3494], ["H", 0.8333, 0.5, 0.3494], ["H", 0.0, 0.8333, 0.3494], ["H", 1.0, 0.3333, 0.3494], ["Ga", 0.0005, 0.4993, 0.0017], ["Ga", 0.1727, 0.829, 0.998], ["Ga", 0.0051, 0.0074, 0.0017], ["Ga", 0.1684, 0.339, 0.9982], ["Ga", 0.3257, 0.6717, 0.0036], ["Ga", 0.3352, 0.1686, 0.0007], ["Ga", 0.4992, 0.5023, 0.9999], ["Ga", 0.6796, 0.835, 0.9987], ["Ga", 0.4951, 0.9906, 0.9979], ["Ga", 0.661, 0.3282, 0.0002], ["Ga", 0.8379, 0.6652, 0.9994], ["Ga", 0.8291, 0.1655, 0.0015], ["N", 0.1547, 0.662, 0.0182], ["N", 0.3344, 0.9996, 0.0129], ["N", 0.1729, 0.1753, 0.0145], ["N", 0.3339, 0.5059, 0.014], ["N", 0.51, 0.8337, 0.013], ["N", 0.4994, 0.3351, 0.0144], ["N", 0.6709, 0.6662, 0.013], ["N", 0.8363, 0.003, 0.0147], ["N", 0.66, 0.161, 0.0138], ["N", 0.8293, 0.4947, 0.0134], ["N", 0.0027, 0.8357, 0.0131], ["N", 0.998, 0.3305, 0.0138], ["Ga", 0.1647, 0.6666, 0.0587], ["Ga", 0.3332, 0.9993, 0.056], ["Ga", 0.168, 0.1686, 0.0567], ["Ga", 0.3331, 0.5002, 0.0566], ["Ga", 0.5027, 0.8345, 0.0562], ["Ga", 0.4998, 0.3335, 0.0567], ["Ga", 0.6674, 0.6668, 0.0561], ["Ga", 0.8335, 0.0001, 0.057], ["Ga", 0.6651, 0.1655, 0.0564], ["Ga", 0.8329, 0.4995, 0.0564], ["Ga", 0.0007, 0.8332, 0.0559], ["Ga", 0.0005, 0.3333, 0.0565], ["N", 0.0, 0.5, 0.0706], ["N", 0.1667, 0.8333, 0.0706], ["N", 0.0, 0.0, 0.0706], ["N", 0.1667, 0.3333, 0.0706], ["N", 0.3333, 0.6667, 0.0706], ["N", 0.3333, 0.1667, 0.0706], ["N", 0.5, 0.5, 0.0706], ["N", 0.6667, 0.8333, 0.0706], ["N", 0.5, 0.0, 0.0706], ["N", 0.6667, 0.3333, 0.0706], ["N", 0.8333, 0.6667, 0.0706], ["N", 0.8333, 0.1667, 0.0706], ["Ga", 0.0, 0.5, 0.1134], ["Ga", 0.1667, 0.8333, 0.1134], ["Ga", 0.0, 0.0, 0.1134], ["Ga", 0.1667, 0.3333, 0.1134], ["Ga", 0.3333, 0.6667, 0.1134], ["Ga", 0.3333, 0.1667, 0.1134], ["Ga", 0.5, 0.5, 0.1134], ["Ga", 0.6667, 0.8333, 0.1134], ["Ga", 0.5, 0.0, 0.1134], ["Ga", 0.6667, 0.3333, 0.1134], ["Ga", 0.8333, 0.6667, 0.1134], ["Ga", 0.8333, 0.1667, 0.1134], ["N", 0.1667, 0.6667, 0.1273], ["N", 0.3333, 1.0, 0.1273], ["N", 0.1667, 0.1667, 0.1273], ["N", 0.3333, 0.5, 0.1273], ["N", 0.5, 0.8333, 0.1273], ["N", 0.5, 0.3333, 0.1273], ["N", 0.6667, 0.6667, 0.1273], ["N", 0.8333, 1.0, 0.1273], ["N", 0.6667, 0.1667, 0.1273], ["N", 0.8333, 0.5, 0.1273], ["N", 0.0, 0.8333, 0.1273], ["N", 1.0, 0.3333, 0.1273], ["Ga", 0.1667, 0.6667, 0.17], ["Ga", 0.3333, 1.0, 0.17], ["Ga", 0.1667, 0.1667, 0.17], ["Ga", 0.3333, 0.5, 0.17], ["Ga", 0.5, 0.8333, 0.17], ["Ga", 0.5, 0.3333, 0.17], ["Ga", 0.6667, 0.6667, 0.17], ["Ga", 0.8333, 1.0, 0.17], ["Ga", 0.6667, 0.1667, 0.17], ["Ga", 0.8333, 0.5, 0.17], ["Ga", 0.0, 0.8333, 0.17], ["Ga", 1.0, 0.3333, 0.17], ["N", 0.0, 0.5, 0.184], ["N", 0.1667, 0.8333, 0.184], ["N", 0.0, 0.0, 0.184], ["N", 0.1667, 0.3333, 0.184], ["N", 0.3333, 0.6667, 0.184], ["N", 0.3333, 0.1667, 0.184], ["N", 0.5, 0.5, 0.184], ["N", 0.6667, 0.8333, 0.184], ["N", 0.5, 0.0, 0.184], ["N", 0.6667, 0.3333, 0.184], ["N", 0.8333, 0.6667, 0.184], ["N", 0.8333, 0.1667, 0.184], ["Ga", 0.0, 0.5, 0.2267], ["Ga", 0.1667, 0.8333, 0.2267], ["Ga", 0.0, 0.0, 0.2267], ["Ga", 0.1667, 0.3333, 0.2267], ["Ga", 0.3333, 0.6667, 0.2267], ["Ga", 0.3333, 0.1667, 0.2267], ["Ga", 0.5, 0.5, 0.2267], ["Ga", 0.6667, 0.8333, 0.2267], ["Ga", 0.5, 0.0, 0.2267], ["Ga", 0.6667, 0.3333, 0.2267], ["Ga", 0.8333, 0.6667, 0.2267], ["Ga", 0.8333, 0.1667, 0.2267], ["N", 0.1667, 0.6667, 0.2407], ["N", 0.3333, 1.0, 0.2407], ["N", 0.1667, 0.1667, 0.2407], ["N", 0.3333, 0.5, 0.2407], ["N", 0.5, 0.8333, 0.2407], ["N", 0.5, 0.3333, 0.2407], ["N", 0.6667, 0.6667, 0.2407], ["N", 0.8333, 1.0, 0.2407], ["N", 0.6667, 0.1667, 0.2407], ["N", 0.8333, 0.5, 0.2407], ["N", 0.0, 0.8333, 0.2407], ["N", 1.0, 0.3333, 0.2407], ["H", 0.3333, 1.0, 0.263], ["H", 0.1667, 0.1667, 0.263], ["H", 0.3333, 0.5, 0.263], ["H", 0.5, 0.8333, 0.263], ["H", 0.6667, 0.6667, 0.263], ["H", 0.6667, 0.1667, 0.263], ["H", 0.8333, 0.5, 0.263], ["H", 0.0, 0.8333, 0.263], ["H", 1.0, 0.3333, 0.263], ["O", 0.6874, 0.8204, 0.6535], ["O", 0.163, 0.8384, 0.651], ["N", 0.2634, 0.2134, 0.8071], ["O", 0.904, 0.3624, 0.6976], ["N", 0.5671, 0.2872, 0.7795], ["Ga", 0.6251, 0.8277, 0.7753], ["O", 0.7173, 0.1777, 0.7455], ["O", 0.5566, 0.5119, 0.6473], ["O", 0.2035, 0.7464, 0.9177], ["O", 0.4318, 0.6933, 0.9296], ["O", 0.8333, 0.1303, 0.6539], ["Ga", 0.1795, 0.6144, 0.8229], ["N", 0.3059, 0.8266, 0.7064], ["O", 0.6213, 0.29, 0.9604], ["Ga", 0.4652, 0.8715, 0.7283], ["O", 0.0026, 0.5852, 0.8104], ["Ti", 0.996, 0.8388, 0.6714], ["Ga", 0.04, 0.879, 0.8857], ["Ti", 0.4956, 0.3489, 0.9387], ["O", 0.1251, 0.8687, 0.958], ["Ga", 0.8802, 0.331, 0.7377], ["O", 0.4346, 0.1571, 0.7035], ["O", 0.2305, 0.5294, 0.7952], ["O", 0.7785, 0.5953, 0.7916], ["O", 0.8507, 0.4759, 0.7509], ["O", 0.1816, 0.4576, 0.905], ["O", 0.2575, 0.5302, 0.7162], ["O", 0.0029, 0.6707, 0.6958], ["Ga", 0.6465, 0.6113, 0.8122], ["Ti", 0.5979, 0.1264, 0.7753], ["O", 0.6272, 0.937, 0.7043], ["O", 0.0207, 0.9872, 0.6514], ["Ti", 0.3359, 0.4782, 0.9337], ["Ti", 0.8179, 0.1122, 0.8194], ["O", 0.9128, 0.2485, 0.8543], ["O", 0.0328, 0.0726, 0.9628], ["Ti", 0.7711, 0.1209, 0.8854], ["N", 0.7574, 0.413, 0.8561], ["O", 0.8443, 0.8375, 0.6968], ["Ga", 0.2431, 0.1312, 0.8687], ["O", 0.1253, 0.9507, 0.7042], ["O", 0.7171, 0.5211, 0.6937], ["O", 0.4767, 0.0007, 0.6522], ["Ti", 0.1593, 0.032, 0.9421], ["Ti", 0.0392, 0.3908, 0.9323], ["O", 0.7604, 0.8586, 0.9599], ["O", 0.3079, 0.4122, 0.7605], ["O", 0.6664, 0.6751, 0.909], ["O", 0.2442, 0.2613, 0.7089], ["Ti", 0.0991, 0.0463, 0.7972], ["Ti", 0.1165, 0.3545, 0.8687], ["Ti", 0.4451, 0.5577, 0.7331], ["Ga", 0.6481, 0.1563, 0.9411], ["Ga", 0.5947, 0.2777, 0.8779], ["O", 0.9421, 0.478, 0.9131], ["Ti", 0.4474, 0.2495, 0.8136], ["N", 0.7213, 0.9636, 0.9098], ["O", 0.9463, 0.0658, 0.8129], ["O", 0.0489, 0.3567, 0.7503], ["Ga", 0.5802, 0.7774, 0.9035], ["O", 0.7847, 0.8742, 0.7556], ["N", 0.1458, 0.6774, 0.7562], ["Ga", 0.5158, 0.1759, 0.6677], ["O", 0.8057, 0.1568, 0.9605], ["O", 0.937, 0.2123, 0.9128], ["O", 0.2879, 0.7634, 0.9743], ["Ga", 0.9861, 0.2617, 0.6772], ["O", 0.0254, 0.5212, 0.9616], ["N", 0.4372, 0.9702, 0.7604], ["O", 0.3482, 0.1735, 0.6526], ["O", 0.3608, 0.3464, 0.9144], ["Ga", 0.9711, 0.6449, 0.7744], ["Ti", 0.8952, 0.4116, 0.8339], ["Ti", 0.8652, 0.0401, 0.9368], ["N", 0.4654, 0.7208, 0.7509], ["O", 0.3284, 0.1671, 0.9591], ["Ti", 0.534, 0.8394, 0.8351], ["O", 0.6874, 0.0122, 0.8504], ["Ti", 0.679, 0.4565, 0.7628], ["O", 0.6342, 0.412, 0.9077], ["O", 0.6783, 0.3188, 0.6535], ["O", 0.4855, 0.5903, 0.6929], ["Ti", 0.8133, 0.7538, 0.9319], ["O", 0.2151, 0.0248, 0.9042], ["N", 0.642, 0.1625, 0.9], ["O", 0.9657, 0.5048, 0.649], ["O", 0.9782, 0.7858, 0.7492], ["O", 0.2535, 0.4261, 0.8424], ["N", 0.0746, 0.0791, 0.7587], ["Ti", 0.1354, 0.7807, 0.7223], ["O", 0.8494, 0.6855, 0.651], ["Ti", 0.8623, 0.492, 0.6791], ["O", 0.8546, 0.6523, 0.9586], ["Ti", 0.936, 0.9173, 0.7359], ["O", 0.0745, 0.5068, 0.8536], ["Ga", 0.8206, 0.5171, 0.8914], ["O", 0.9337, 0.1112, 0.7038], ["N", 0.6153, 0.7564, 0.8137], ["Ti", 0.2064, 0.5506, 0.7547], ["Ti", 0.6605, 0.6283, 0.6744], ["O", 0.3315, 0.6811, 0.6528], ["N", 0.4906, 0.4412, 0.815], ["O", 0.1348, 0.2076, 0.8758], ["O", 0.5879, 0.5363, 0.7456], ["Ga", 0.3191, 0.8346, 0.6668], ["Ga", 0.3656, 0.8134, 0.939], ["O", 0.108, 0.9635, 0.8512], ["Ti", 0.3262, 0.9176, 0.7939], ["N", 0.1785, 0.3892, 0.958], ["Ga", 0.147, 0.2562, 0.7424], ["O", 0.8184, 0.2714, 0.8052], ["O", 0.504, 0.9878, 0.9555], ["Ti", 0.7726, 0.9684, 0.6832], ["O", 0.4932, 0.7522, 0.8683], ["N", 0.4876, 0.4853, 0.9588], ["O", 0.9561, 0.9404, 0.9174], ["O", 0.1605, 0.9151, 0.7936], ["N", 0.1573, 0.3655, 0.6574], ["O", 0.3419, 0.7887, 0.8207], ["Ga", 0.2957, 0.5243, 0.6768], ["O", 0.4573, 0.0723, 0.8126], ["Ti", 0.3128, 0.4075, 0.8055], ["Ti", 0.0352, 0.6615, 0.9341], ["Ti", 0.2701, 0.1339, 0.6915], ["O", 0.6571, 0.9978, 0.7947], ["O", 0.4293, 0.2162, 0.8578], ["N", 0.932, 0.7053, 0.9031]]}, "definitions": "The barrier for holes is the channel's valence edge less the insulator's, and that for electrons is the insulator's conduction edge less the channel's. By our own rule, the glass's valence edge passes over one filled level for every 20 anions, which in oxides usually puts it 0.2 to 0.7 eV under the highest, and with nitrogen can put it further. Its conduction edge passes over up to as many empty levels that are spread over fewer than ten atoms.", "run_times": ["r²SCAN and HSE06 on the channel's crystal (4 atoms): 11 s on 16 vCPUs (Intel Xeon).", "melt, quench and vibrations of the glass with PET-MAD, 6 runs (113 atoms): 3,117 to 3,287 s each on 4 vCPUs (AMD EPYC).", "r²SCAN relaxation of the glass in the DFT code, 6 runs (113 atoms): 217 to 838 s each on 16 vCPUs (AMD EPYC, Intel Xeon).", "levels of the glass in the DFT code, once with HSE06 and twice with dielectric-dependent PBE0, 6 runs (113 atoms): 338 to 875 s each on 16 vCPUs (AMD EPYC, Intel Xeon).", "melt and quench of the insulator on the channel with PET-MAD, 10 runs (295 atoms): 1,272 to 5,015 s each on 16 vCPUs (AMD EPYC).", "r²SCAN relaxation of the stack in the DFT code, 10 runs (385 atoms): 365 to 771 s each on 16 vCPUs (AMD EPYC, Intel Xeon)."]}